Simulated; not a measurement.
{"formula": "InAl3As4", "space_group": "P-43m", "property": "barrier to an ion's migration", "of": {"ion": "As", "charge": -3, "mechanism": "vacancy", "path": "the easiest"}, "method": {"name": "r²SCAN in a supercell, on paths from nudged elastic bands in the learned potential PET-MAD", "program": "The DFT code, with UPET 0.3.1 and ASE 3.30 for the paths", "known_error": "Ions with a charge of over 2, whose supercells err more, weren't tested against measurements, but plain r²SCAN missed 15 measured barriers of other vacancies by 0.12 eV on average."}, "notes": ["The remaining notes are on the crystal's structure and ground state.", "The gap in r²SCAN is typically 20 to 30% too narrow, by our tests."], "values": {"barrier_eV": null}, "structure": {"cell": {"a": 5.78}, "sites": [["In", "1a", 0, 0, 0], ["Al", "3c", 0, 0.5, 0.5], ["As", "4e", 0.2606, 0.2606, 0.2606]], "relaxed_in": "r²SCAN", "starting_structure": "an ordered model of a disordered alloy, made by putting other elements into a structure from the Materials Project or the Crystallography Open Database and relaxing it with the learned potential PET-OMat"}, "ground_state": {"method": "r²SCAN", "program": "dft", "energy_above_hull_meV_per_atom": 11, "magnetic_order": "none"}, "notes_on_the_results": {"notes": ["No barrier is given, since with the charge of As as a simple ion, the vacancy's supercell has no gap left, so either that isn't its charge or the supercell is too small.", "The search ran in the learned potential PET-MAD, in a supercell of 64 atoms that repeats every 11.6 Å, with the crystal's lattice held. The vacancy is made by removing As³⁻, against a uniform background charge. A real vacancy may take a lower charge than that.", "Energies are counted from the vacancy's lowest form, and the potential's values, in the same supercell, are in brackets. Those come from structures that the potential relaxed and DFT didn't. The hops calculated in r²SCAN are one of 3.91 Å along ⟨110⟩, with its saddle at 0.67 eV (2.60); one of 4.26 Å along ⟨110⟩, at 4.99 eV (2.50).", "DFT's steps broke off before they had settled the saddle at 0.67 eV and the saddle at 4.99 eV, so each of those energies is only the last step's, and is no result. The potential's own energies, on structures that it relaxed and DFT didn't, give 2.60 eV in this supercell. DFT has no energy for the saddle that limits the path, and each figure that it has comes from a run that broke down, so it is no result.", "In the supercell the potential has 2.60 eV for the saddle that limits its own easiest path, and on the same structures, with no atom moved, a second potential, PET-OMat, has 2.12 eV."]}, "run_times": {"this_property": ["The learned potential PET-MAD, relaxations and nudged elastic bands for a vacancy's hops (63 atoms, at least 4 paths, minima and saddles relaxed again with 255 atoms): 3.9 min on 16 vCPUs (AMD EPYC).", "The learned potential PET-MAD, finite-difference Hessian to precondition DFT's steps, 3 runs (63 atoms): 56 to 57 s each on 4 vCPUs (AMD EPYC), summing to 2.8 min.", "r²SCAN single point, 24 runs (63 atoms, 1 k-point, charged cell): 22 to 70 s each on 4 vCPUs, summing to 18 min.", "Together these used 2.4 vCPU-hours."]}}